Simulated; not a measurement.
{"formula": "Ca2SiO4", "space_group": "P2_1/c", "property": "spin–orbit splittings at the band edges", "method": {"name": "r²SCAN with spin–orbit coupling", "program": "dft", "known_error": "In our tests on 11 semiconductors with no atom heavier than tellurium, r²SCAN's split-off energies were typically 5% under the measured ones (in Carrier and Wei, arXiv:cond-mat/0403409), while its gaps are usually too narrow, and its spin splittings have had only one test against measurement (Sakano et al., arXiv:1205.3005)."}, "notes": ["The bands, and so the gap, were made self-consistent with spin–orbit coupling, with no atom moved.", "The crystal has an inversion, which with time reversal keeps every level twofold, so no band's spins are split.", "The remaining notes are on the crystal's structure and ground state.", "A real form can lie above another if it is made at high pressure or temperature. DFT can also misrank two forms, as r²SCAN puts rutile above anatase, and hcp Co above bcc.", "The gap in r²SCAN is typically 20 to 30% too narrow, by our tests."], "structure": {"cell": {"a": 5.505, "b": 6.738, "c": 10.385, "beta": 117.02}, "sites": [["Ca", "4e", 0.0171, 0.0024, 0.2986], ["Ca", "4e", 0.2951, 0.6562, 0.5687], ["Si", "4e", 0.3495, 0.2184, 0.5818], ["O", "4e", 0.1499, 0.1679, 0.1375], ["O", "4e", 0.2752, 0.1705, 0.9271], ["O", "4e", 0.2755, 0.5138, 0.0584], ["O", "4e", 0.3286, 0.7501, 0.3066]], "relaxed_in": "r²SCAN", "starting_structure": "a measured one from the Crystallography Open Database"}, "values": {"r²SCAN_gap_without_the_coupling_eV": 5.64, "r²SCAN_gap_with_the_coupling_eV": 5.64, "valence_top_at": "Γ", "conduction_bottom_at": "Γ", "valence_spin_splitting_meV": 0, "valence_spin_splitting_coefficient_α_eV_Å": 0, "conduction_spin_splitting_meV": 0, "conduction_spin_splitting_coefficient_α_eV_Å": 0}, "ground_state": {"method": "r²SCAN", "program": "dft", "energy_above_hull_meV_per_atom": 14, "magnetic_order": "none"}, "notes_on_the_results": {"notes": ["Without the coupling, neither edge is a threefold level that lies clear of the other bands, so no split-off energy is given.", "The remaining notes are on the crystal's structure and ground state.", "The crystal lies 14 meV per atom above another structure of this formula, a measured one (COD 9014595) in space group Pnma."]}, "run_times": {"this_property": ["r²SCAN+SOC single point with band energies (28 atoms, 30 k-points, with a search for the band edges): 13 min on 16 vCPUs (AMD EPYC)."]}}